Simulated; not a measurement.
{"formula": "CsFe(HPO4)F2", "space_group": "C222_1", "property": "band gap and magnetic moments under pressure", "method": {"name": "r²SCAN+U (U = 2.5 eV on Fe), from cells of slightly less and more volume with the shape and atoms relaxed, at 0 K", "program": "dft", "known_error": "In our tests of r²SCAN on nine mostly stiff crystals without moments, the gap's dE/d ln V was on average 1.0 eV from the measured one and its dE/dP 7 meV per GPa, though a soft crystal's error per GPa can be many times that, and those tests say nothing of a magnet's slopes."}, "notes": ["The remaining notes are on the crystal's structure and ground state.", "In our tests on oxides, the gap in r²SCAN with a U missed measured ones by 0.5 eV on average, and was about as often too wide as too narrow.", "r²SCAN+U can choose the wrong magnetic order, or give one to a crystal that really has none."], "values": {"gap_slope_with_pressure_meV_per_GPa": 27.0, "gap_slope_with_log_volume_eV": -1.33, "least_direct_gap_slope_with_log_volume_eV": -1.36, "log_moment_slope_with_log_volume": 0.01, "hydrostatic_bulk_modulus_GPa": 49.3}, "structure": {"cell": {"a": 9.799, "b": 11.77, "c": 9.921}, "sites": [["Cs", "4a", 0.2307, 0, 0], ["Cs", "4b", 0, 0.2643, 0.25], ["Fe", "8c", 0.127, 0.3645, 0.8837], ["H", "8c", 0.1236, 0.0286, 0.6296], ["P", "8c", 0.1388, 0.2107, 0.6106], ["O", "8c", 0.044, 0.2976, 0.5456], ["O", "8c", 0.0662, 0.0923, 0.5948], ["O", "8c", 0.1646, 0.2353, 0.7597], ["O", "8c", 0.2255, 0.291, 0.0342], ["F", "4a", 0.5939, 0, 0], ["F", "4b", 0, 0.5592, 0.25], ["F", "8c", 0.2171, 0.0603, 0.3047]], "relaxed_in": "r²SCAN+U (U = 2.5 eV on Fe)", "starting_structure": "a calculated one from the Materials Cloud three-dimensional crystals database, as copied in the data set Massive Atomic Diversity"}, "ground_state": {"method": "r²SCAN+U", "program": "dft", "energy_above_hull_meV_per_atom": 0, "band_gap_eV": 3.15, "magnetic_order": "antiferromagnetic"}, "notes_on_the_results": {"notes": ["With 2% less and more volume (steps of 0.02 in ln V), and the shape and atoms relaxed, in the same magnetic order, the pressure changes by +1.04 and −0.94 GPa, which is a bulk modulus of 49.3 GPa. Each 1% of volume changes a by 0.30%, b by 0.47% and c by 0.23%.", "The r²SCAN+U gap changes by +24 meV when squeezed and by −29 meV when stretched, so dE/d ln V is −1.33 eV and dE/dP is 27.0 meV per GPa.", "The least direct gap changes by +25 meV when squeezed and by −29 meV when stretched, so its dE/d ln V is −1.36 eV and its dE/dP is 27.6 meV per GPa.", "The integral of the spin density's size, which is 0.49 μB per atom, changes by −0.02% when squeezed and by +0.01% when stretched, so d ln m/d ln V is 0.01."]}, "run_times": {"this_property": ["r²SCAN+U relaxation in a fixed cell, 8 runs (80 atoms, 36 k-points, spin-polarised): from 2.3 min (5 steps) to 3.4 min (7 steps) on 16 vCPUs (AMD EPYC), summing to 22 min.", "r²SCAN+U single point with band energies, 3 runs (80 atoms, 36 k-points, bands at 67 k-points, spin-polarised): 3.7 to 5.7 min each on 16 vCPUs (AMD EPYC), summing to 14 min.", "Together these used 9.7 vCPU-hours."]}}